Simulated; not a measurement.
{"formula": "GaAs", "space_group": "P6_3mc", "property": "pair of antisites", "of": {"defect": "As and Ga on each other's sites", "charge": 0}, "method": {"name": "r²SCAN supercell, relaxed in a fixed cell", "program": "dft", "known_error": "It wasn't checked against measurement; in seven tests a larger cell changed it by up to 0.34 eV, and may change it by more where the two atoms aren't neighbours or leave their sites."}, "notes": ["Two nearby atoms of unlike elements, from among As and Ga, were exchanged in a supercell of 72 atoms that repeats every 12.0 Å, and all atoms were relaxed in the fixed cell.", "Only the neutral defect was calculated, though in a crystal with a gap a charged one may cost less."], "structure": {"cell": {"a": 3.994, "c": 6.587}, "sites": [["Ga", "2b", "1/3", "2/3", 0], ["As", "2b", "1/3", "2/3", 0.3739]], "relaxed_in": "r²SCAN", "starting_structure": "a calculated one from the Open Quantum Materials Database"}, "values": {"energy_to_exchange_two_nearby_atoms_eV": 2.65}, "ground_state": {"method": "r²SCAN", "program": "dft", "energy_above_hull_meV_per_atom": 11, "magnetic_order": "none"}, "notes_on_the_results": {"notes": ["The cheapest pair is As–Ga (2.45 Å), whose exchange takes 2.65 eV.", "The mean distance to the atoms that were nearest to each site goes from 2.45 to 2.41 Å with Ga on As's site (3 Ga and 1 As) and from 2.45 to 2.48 Å with As on Ga's site (1 Ga and 3 As).", "The crystal's gap in r²SCAN is 0.97 eV, and the swap leaves no level deep in it, and no free electrons or holes.", "A learned potential (PET-OMat) gave DFT its first guesses, and found no other low minimum by pushing the atoms around this pair, leaving aside any in which it goes back. Also relaxed: As–Ga (2.46 Å), 0.12 eV higher.", "The remaining notes are on the crystal's structure and ground state.", "The crystal lies 11 meV per atom above another structure of this formula, a measured one (COD 9008845) in space group F-43m.", "At its size, the gap in r²SCAN is typically 20 to 40% too narrow, by our tests, and can be under half the real one."]}, "run_times": {"this_property": ["The learned potential PET-OMat, relaxations of a supercell with an antisite pair (72 atoms, 2 defect positions): 29 s on 16 vCPUs (Intel Xeon).", "r²SCAN relaxation in a fixed cell, 3 runs (72 atoms, 2×2×2 k-mesh): from 57 s to 72 s (both of those: 4 steps) on 16 vCPUs (AMD EPYC), summing to 3.4 min.", "r²SCAN single point, 6 runs (72 atoms): from 64 s (2×2×2 k-mesh, spin-polarised) to 3.4 min (48 k-points) on 16 vCPUs (AMD EPYC), summing to 10 min.", "r²SCAN single point, 2 runs (4 atoms): 6 s (144 k-points) and 10 s (864 k-points) on 4 vCPUs (AMD EPYC).", "Together these used 3.7 vCPU-hours.", "Its runs, timed or not, include those on the perfect crystal."]}}